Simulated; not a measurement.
{"formula": "FeRuRh2", "space_group": "P4/mmm", "property": "magnetocrystalline anisotropy and orbital moments", "method": {"name": "r²SCAN with spin–orbit coupling, in the projected form, by second variation, summed by tetrahedra", "program": "dft", "known_error": "On 20 ferromagnetic metals in our tests, given their measured structures and orders, it had the measured easy direction for 16 and the anisotropy constant within a factor of two for 10, but another order can reverse its sign. r²SCAN has no unique form for spins that can tilt. On 60 random magnets with small cells, in the DFT code but with smearing, older PAW data and coarser k-meshes, the spin–orbit part in its multicollinear form, which we trust less, differed from the projected form's by a median of 21%, and had the other sign for 6. In the projected form, second variation came within 10% of self-consistent runs for 56 of the 58 of those that had both."}, "notes": ["In the calculated order, spins are opposed in all of the Fe–Fe pairs at 2.70 Å and in none at 3.81 Å. The real crystal's pattern can be another.", "The anisotropy is for 0 K, and includes the dipolar energy. We haven't tested the orbital moments against measurements.", "The remaining notes are on the crystal's structure and ground state.", "r²SCAN puts the magnetic metals Cr, Fe and Co too low in energy beside many of their compounds, so one that has been made can seem unstable, most of all where that element is among its competing phases.", "r²SCAN can give a metal moments that are too large, or that the real one lacks, and can choose the wrong order."], "caution": "The crystal's structure or ground state is in some doubt; see the notes after the results.", "values": {"anisotropy_constant_MJ_per_m3": -2.13, "anisotropy_energy_meV_per_magnetic_atom": -0.71, "easy_plane_at_right_angles_to": "c", "direction_is_clear_of_the_k_point_error": true, "orbital_moments_μB": {"spins along c": {"Fe": 0.053}, "spins along a": {"Fe": 0.066}}}, "structure": {"cell": {"a": 2.697, "c": 7.34}, "sites": [["Fe", "1a", 0, 0, 0], ["Ru", "1b", 0, 0, 0.5], ["Rh", "2h", 0.5, 0.5, 0.2439]], "relaxed_in": "r²SCAN", "starting_structure": "a calculated one from the Alexandria database"}, "ground_state": {"method": "r²SCAN", "program": "dft", "energy_above_hull_meV_per_atom": 96, "magnetic_order": "antiferromagnetic"}, "notes_on_the_results": {"notes": ["Spin–orbit coupling is added to the collinear state by second variation. In r²SCAN the spin moments within atomic spheres are Fe ±3.23 μB.", "The spins lie in the plane at right angles to c. Along c they cost 0.71 meV per magnetic atom more, so K = −2.13 MJ/m³, to within about 0.05 from the k-points and how they are summed.", "In meV per magnetic atom, the energy along a less that along c is made of −0.73 from spin–orbit coupling in second variation with smearing, −0.03 from removing the smearing and +0.06 from the dipolar fields between the atoms (without a sample's shape). Half the change in each element's spin–orbit energy is Fe −0.38, Ru +0.08, Rh −0.43. That splits what two elements cause together equally between them, and would add up to the first part if second order were exact.", "Orbital moments are means over a site's atoms, projected on orthogonalised (Löwdin) atomic orbitals, in second variation, and positive where parallel to the atom's spin.", "The dipolar part is summed over the spin density of the run without spin–orbit coupling. It leaves out each atom's field on itself, taking an atom to be all the points that lie nearest to it.", "In its projected form, r²SCAN sees the spin density only along the direction that is being tested, so a tilt of the spins away from that direction has no exchange field.", "The finest k-mesh has 4,096 points. The directions' energies are summed on it by tetrahedra, which have no smearing but converge more slowly with the k-mesh. The density, the spin and orbital moments and the elements' shares have a Gaussian smearing of 0.1 eV. The PAW data and the cutoff, of 561 eV, are the defaults of the DFT code.", "The remaining notes are on the crystal's structure and ground state.", "Against the structure on which the magnetic orders were first compared, the lowest one's relaxation strains the crystal by up to 1.6% and shifts atoms by up to 0.04 Å."]}, "run_times": {"this_property": ["r²SCAN single point (8 atoms, 512 k-points, spin-polarised): 25 s on 4 vCPUs (Intel Xeon).", "NumPy and SciPy, dipolar sum over the spin density: 4 s on 4 vCPUs (Intel Xeon).", "r²SCAN single point with force-theorem magnetic anisotropy, continued from the converged state, 2 runs (8 atoms, 512 k-points, spin-polarised): 82 s and 4.0 min (4,096-point k-mesh for the non-self-consistent bands) on 4 vCPUs (Intel Xeon).", "Together these used 23 vCPU-minutes."]}}